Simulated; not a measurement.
{"formula": "Hf3Ru4Zn", "space_group": "P4/mmm", "property": "electric field gradients and quadrupole couplings", "method": {"name": "r²SCAN", "program": "dft", "known_error": "In our tests on 74 crystals, 83 quadrupole couplings of various elements lay typically 10% from the measured ones, and within 25% four times in five, though small ones can be far off."}, "notes": ["The gradients are for atoms at rest. Vzz is the tensor's principal value of largest size. A coupling is the size of eQVzz/h, for the isotope's tabulated quadrupole moment Q (Stone, IAEA, INDC(NDS)-0833, 2021). A site's number counts its element's sites in the structure's order.", "Spin–orbit coupling is left out, which can move the gradients at and beside Hf. In our tests it moved some heavy elements' by next to nothing, and Bi's in Bi₂Se₃ by over half."], "caution": "Some of these results are doubtful; see the notes after them.", "structure": {"cell": {"a": 3.21, "c": 12.399}, "sites": [["Hf", "1a", 0, 0, 0], ["Hf", "2g", 0, 0, 0.2644], ["Ru", "2h", 0.5, 0.5, 0.1286], ["Ru", "2h", 0.5, 0.5, 0.3864], ["Zn", "1b", 0, 0, 0.5]], "relaxed_in": "r²SCAN", "starting_structure": "a calculated one from the Alexandria database"}, "values": {"sites": {"Hf1": {"Vzz_1e21_V_per_m2": -1.33, "asymmetry": 0.0, "isotope": "177Hf", "quadrupole_coupling_size_MHz": 108, "highest_NQR_line_MHz": 23.2}, "Hf2": {"Vzz_1e21_V_per_m2": 0.6, "asymmetry": 0.0, "isotope": "177Hf", "quadrupole_coupling_size_MHz": 48.9, "highest_NQR_line_MHz": 10.5}, "Ru1": {"Vzz_1e21_V_per_m2": 1.18, "asymmetry": 0.0, "isotope": "101Ru", "quadrupole_coupling_size_MHz": 13.1, "highest_NQR_line_MHz": 3.94}, "Ru2": {"Vzz_1e21_V_per_m2": -3.29, "asymmetry": 0.0, "isotope": "101Ru", "quadrupole_coupling_size_MHz": 36.6, "highest_NQR_line_MHz": 11.0}, "Zn": {"Vzz_1e21_V_per_m2": -0.56, "asymmetry": 0.0, "Vzz_axis": "along c (towards a neighbouring Hf)", "isotope": "67Zn", "quadrupole_coupling_size_MHz": 1.65, "highest_NQR_line_MHz": 0.496}}}, "ground_state": {"method": "r²SCAN", "program": "dft", "energy_above_hull_meV_per_atom": 20, "magnetic_order": "none"}, "notes_on_the_results": {"notes": ["At Zn, a coarser mesh of k-points changes the gradient by 8%.", "At Hf1, Hf2, Ru1 and Ru2, a coarser mesh of k-points may change the gradient by up to a quarter, or by 0.04 × 10²¹ V/m² where it is small."]}, "run_times": {"this_property": ["r²SCAN single point with electric field gradients (8 atoms, 3,240 k-points): 20 s on 16 vCPUs (AMD EPYC).", "r²SCAN single point with electric field gradients (8 atoms, 1,452 k-points): 38 s on 4 vCPUs (AMD EPYC).", "Together these used 7.9 vCPU-minutes."]}}